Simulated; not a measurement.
{"film": "RuAl", "face": "RuAl(110)", "precursor": "Ru(tmm)(CO)3", "co_reactants": ["Al(CH3)3"], "abbreviations": {"tmm": "trimethylenemethane, C4H6"}, "about": "A calculated cycle of thermal atomic layer deposition (ALD), in growth on one face of the film itself, so it says nothing of nucleation on another material. Its values are calculated, and use a measurement only where they say so. The precursor and the process may never have been tried, and volatility wasn't calculated. * marks an adsorbed species, (g) a gas and (s) a solid. Formulas show which atoms are joined, and no multiple bonds.", "caveat": "In rev-vdW-DF2's tests of this slab with Cl, CO and an adatom, a finer k-mesh than the energies' moved an energy of adsorption by up to 0.007 eV (0.4%), a wider cell (where the site was the same) by 0.01 eV (0.6%), and more held layers by 0.05 eV (2.7%), where the percentages are of those energies' mean size. The clean slab has no moment in rev-vdW-DF2, but r²SCAN+rVV10 has a magnetic state that is 1 meV an atom lower, which isn't used.", "series": ["Thermal ALD on RuAl(110) with Al(CH3)3, in which the metal's precursor changes", "Thermal ALD on RuAl(110) from Ru(tmm)(CO)3, in which the co-reactant changes", "Thermal ALD from Ru(tmm)(CO)3 and Al(CH3)3, in which the film or its face changes"], "conditions": "Ru(tmm)(CO)3 at 10 Pa for 2 s, then Al(CH3)3 at 100 Pa for 10 s, each followed by 5 s in vacuum. Single Al(CH3)3 units are in equilibrium with larger molecules, which are taken to land as such units with no barrier.", "method": {"slab": "The slab was cut from the crystal at rev-vdW-DF2's lattice (a = 2.993 Å), and is 6.3 Å thick, with its lowest 50% of atoms held and Al and Ru outermost. In rev-vdW-DF2 its surface energy is 42% above that of the lowest face that was tried, (100), at chemical potentials midway between those of the film's equilibria with its two neighbouring solids.", "dft": "Plane-wave PAW DFT in our DFT code. Each adsorbed fragment and each step was calculated alone on a slab about 11 to 14 Å wide. Learned potentials proposed poses and paths, and rev-vdW-DF2 gave the structures and the adsorbates' harmonic vibrations. r²SCAN+rVV10, optB88-vdW and RPBE are single points on those. optB88-vdW is close kin to rev-vdW-DF2, so their agreement shows little. RPBE has no dispersion, and can leave a molecule unbound on those structures, which acts as a false barrier to its landing, so its kinetics means little for bulky precursors.", "network": "The steps were listed by rule: the loss of each ligand, the scissions of small fragments, chosen transfers of H and of ligands, and the ways to volatile products. A step outside that list may be faster. A metal complex or silane that any of our cycles doses is taken only in the pose in which it lands, even where a step makes it on the face. Some have a form that is lower by 0.2 to about 2 eV, so such a step can be far too slow. A larger ligand breaks down only by the one or two routes that a rough search with the learned potential PET-MAD found easiest, and takes H in one order. That choice matters: for one Ru precursor, adding other cycles' carbon fragments cut the growth 7 to 600 times, and the precursor's own deposition thousands of times. The co-reactant by itself runs on all this cycle's steps, which depend on the precursor's ligands, so its own deposit, and whether growth counts as self-limited, can differ greatly between cycles on one face.", "rates": "Harmonic transition-state theory, on the adsorbates' own modes less a saddle's lowest, with those under 50 cm⁻¹ raised to that, and ideal gases with their full entropy. There's no tunnelling, and equivalent paths count once. Diffusion and a molecule's landing in its adsorbed state are assumed to have no barrier. An atom joins or leaves a solid, with no barrier, as a bare adatom. On a flat face a lone one usually lies well above the solid, so the last ligand may leave more easily at a real step or island. A metal atom can also do so with one of the face's O, as at a kink, and in a further run with one halogen. Either can give etching, which may or may not be real. Where DFT's layers of a compound film's own elements, or of Al or Zn, gather into islands, atoms also pass straight between those and the solids, which can speed etching as well as growth, though a step's values are a lone adatom's. Other atoms first have to leave theirs.", "simulation": "Our own mean-field rate equations, with 15 sites a nm² and nothing fitted to measurements, ran from the clean face for up to 100 cycles. Residues can go on building up for thousands, so even a growth that isn't marked as still changing may later fall, or stop. By-products never return, one with a metal, Si or B but no C or H leaves no faster than its vapour pressure in that functional allows (where it isn't also a reactant, and the calculated solids and 100 Pa of O2 can make it up; RPBE's is often many powers of ten above the others', and can give false etching), and the face keeps its structure. In a cycle, residues stay on top and block the face, and a solid that their chemical potentials favour is only noted. The precursor was also run by itself, on the steps that all its cycles on this face share, and once more with its metal's carbides, nitrides, oxides and phosphides free to grow and one atomic layer of the film within reach. Any carbon of its own can also become graphite, with no barrier, in a third such run, and in no other. In those three its own O, and its N except on a nitride, are crowded as its other fragments are. No other solid has a surface of its own, so the model can miss the growth of an oxide that ends a real window. The cycles ended sooner only where they repeated exactly, or were very slow to integrate. Any others are marked as still changing if their deposit varied by over 5% plus 0.005 atoms a nm² in the last 30, unless they swing. A swing's mean can depend on the time steps. The metal and each calculated compound of the film's two elements can grow, with no barrier to nucleation or to mixing, though a bare metal atom reaches a compound only through its pure solid, and one atomic layer of the earlier film can react in each cycle, or in the whole of a reactant's run by itself. Many windows rest on that depth. Bare foreign adatoms that are under 1e-20 a site name no solid, unless the face also holds islands of them, or bare carbon chains.", "crowding": "A fragment's binding weakens as in DFT's layers of it, or of one with the same two or more atoms other than H, and steeply beyond the densest, which a small cell can make too sharp for a large ligand. Any other, and NH3, is raised by the layer's spreading pressure times its van der Waals footprint, and if it's volatile by at most its binding. Any attraction in DFT's layers is left out, unless single atoms gather into islands. A gas with a calculated vapour pressure counts as volatile above 1e-4 Pa, a sharp switch that can itself start or stop the growth. Only this cycle's own layers lend their curves, so another cycle on this face may crowd the same fragment differently. A molecule that may lie on top of the layer takes almost no room, so one that evaporates slowly can pile up past a layer. A metal complex's saddle is raised as its reactants are, and any other by the mean of its two sides. There are no hydrogen bonds between unlike species, so NH3 and H2O are hindered too much. In 5678 of our rev-vdW-DF2 calculations of a fragment or a saddle in a layer of another, made after this rule was chosen, the mean rise was 0.52 eV, and 0.80 eV by this rule, whose mean error was 0.50 eV (77% of the rises' mean size). 40% of those layers were of O, CO, Cl or F, and 75% on pure metals. A full layer can jam, since a step's products need their whole size in it, which can give a false lack of growth. Growth can be very sensitive to those sizes: making one residue 7% smaller cut one cycle's a hundredfold, and giving fragments that differ only in H their own sizes, in place of one, moved some onsets by over 200 K, in several functionals alike. The model also assumes that H crowds only H, that bare metal atoms crowd only each other, that a co-reactant's own O, N, halogen, Si, B, Al or Zn species crowd only each other (but for O beside a halide or oxide precursor), and that all the rest crowd each other. In DFT's layers those groups do crowd each other. The assumption stands in for a real layer's defects and for reactions on top of it, so the groups' amounts can add up to more than a real face holds. One further run has a single group. Where a layer was calculated in two cells, and its lone fragment binds more strongly in the wider one than in the narrower, that gain is left out, as is any smaller repulsion."}, "checks_against_measurements": ["This model missed our pass mark against published processes (70% of each outcome right, and temperatures within 50 K, better than guessing their median and 75% in order). So did an earlier version, whose cases guided its changes. It ran at its own doses, on flat faces, and is fitted to no case, but wasn't built blind to any. Growth counted, self-limited or not, at any temperature that the paper tried, unless one foreign solid stayed favoured. The figures are rev-vdW-DF2's. Its new cases are too few for a pass. Of 6 processes that grew the metal, it grew it in 3, but all of those are just old cases with one more dose. In 6 that grew an oxide or a nitride, it grew no metal, but nothing else either. For 7 precursors, its temperatures of decomposition were a mean 219 K from the published ones (42% of the absolute temperature; +162 K with its sign), or 120 K (23%; +40 K) if their carbon can become graphite, against 85 K for guessing their median. Many of the published ones are only upper bounds, and one is disputed. On the old cases, which are no test of the changes, it grew the metal in 19 of the 24 that did (RPBE in 4, and rev-vdW-DF2 in 2 if every adsorbate crowds every other), and wrongly in 3 of the 11 that didn't. It was off by 78 K (16%; +58 K) in 18 lowest reported temperatures of growth, against 47 K for guessing, and by 267 K (50%; +255 K) in 8 of decomposition, or 126 K (24%; +37 K) with graphite, against 86 K. Temperatures outside 50 to 650 °C count as those ends, and without graphite 9 of the 15 precursors didn't decompose below 650 °C. Most of the processes that grew the metal burn the ligands of Ru, Rh or Ir, and none confirms the model's growth from a chloride, or of a silicide or an aluminide.", "The model also missed our pass mark on published processes for Co, Cu, Ni, Pt, W and four nitrides, with no silicide or aluminide among them. They were listed beforehand, but the model was then changed after runs on closely related cycles, and a few weren't calculated. In rev-vdW-DF2 it grew the metal in 13 of 15 that did (7 if every adsorbate crowds every other, and 4 in RPBE), though two of those were only a Cu precursor's own decomposition. The count stayed at 13 until more of nitrogen's steps were added, which made it 14, but that came after these results had been seen, so the gain is no test. It grew the metal in just 2 of 12 more that had been set aside as poorer tests. It grew a conducting nitride in 2 of 10 that did, and only from 450 °C. Of 28 that gave an oxide, another nitride or nothing, it wrongly grew the conductor in 11 (4 with that crowding), and nothing in 14. With O₂ or O₃ as the only co-reactant, all 12 processes of Co, Cu, Ni and W really gave oxides, but it gave the metal in 7. It was off by a mean 122 K (23% of the absolute temperature; +89 K with its sign) in 11 lowest reported temperatures of growth, most of all on the nitrides, against 79 K for guessing their median. In 11 temperatures of decomposition, many only bounds and none on Cu or Ni, it was off by 264 K (51%; +264 K), or 135 K (26%; +84 K) with graphite, against 66 K. Those figures count as 650 °C the 2 that didn't grow below that, and the 7 that didn't decompose (1 with graphite).", "Against the tabulated enthalpies of 26 whole reactions of 12 precursors (halides, carbonyls and RuO₄), for each molecule of precursor, the mean absolute error was 1.57 eV (47% of the mean size) in rev-vdW-DF2, 1.59 (47%) in r²SCAN+rVV10, 1.94 (57%) in optB88-vdW and 1.76 (52%) in RPBE. Every one was too far uphill in every method, so the methods' spread doesn't show this error. VASP repeated three of them in all but RPBE, and was a further 0.05 to 0.36 eV uphill (2% to 13% of the error). In rev-vdW-DF2, 93 differences between them of over 0.3 eV (5.1 on average) were 15% off, and 95% had the right sign. So rev-vdW-DF2 missed our pass mark (0.5 eV and 15%). For 3 that burn two precursors' ligands, the mean absolute error was 5.53 eV (8.9% of the mean size) in rev-vdW-DF2, 4.46 (7.1%) in r²SCAN+rVV10, 5.67 (9.1%) in optB88-vdW and 4.88 (7.8%) in RPBE. So rev-vdW-DF2 missed our pass mark (the same).", "Against 15 barriers of small molecules on Ru, Rh, Ir and NiAl, derived from measurements (three are those of functionals that match molecular beams, one of them RPBE), the mean absolute error was 0.41 eV (46% of the mean size) in rev-vdW-DF2, 0.50 (55%) in r²SCAN+rVV10, 0.35 (39%) in optB88-vdW and 0.16 (18%) in RPBE. On average rev-vdW-DF2 put the 7 from the gas 0.56 eV (77%) too low, the 5 splittings on the surface 0.29 eV (31%) too low and the 3 recombinations 0.28 eV (22%) too high. In rev-vdW-DF2, 29 differences between them of over 0.2 eV (0.87 on average) were 58% off, and 86% had the right sign. So rev-vdW-DF2 missed our pass mark (0.2 eV and 25%, with differences under 50% off and 85% right in sign). RPBE met it. Trends between faces are barely tested. No measured case had a halogen, a precursor or a large ligand, or was on Mo or a silicide.", "Against 9 binding energies of H, O and small molecules on Ru, Rh and Ir, derived from measurements, the mean absolute error was 0.33 eV (29% of the mean size) in rev-vdW-DF2, 0.49 (43%) in r²SCAN+rVV10, 0.33 (29%) in optB88-vdW and 0.29 (25%) in RPBE. In rev-vdW-DF2, all of them were too strong. RPBE's error is mostly that of NH₃ and two alkanes, which it binds too weakly or not at all. In rev-vdW-DF2, 7 differences between them of over 0.2 eV (0.61 on average) were 25% off, and 100% had the right sign. So rev-vdW-DF2 missed our pass mark (0.2 eV and 25%, with differences under 50% off and 85% right in sign). Trends between faces are barely tested. No measured case had a halogen, a precursor or a large ligand, or was on Mo or a compound."], "this_network": {"fragments": 64, "steps": {"with a saddle": 85, "with no saddle on their lowest proposed path": 3, "with an estimated top": 2, "dropped, since a fragment of theirs falls apart by itself": 1}, "layers": 14}, "how_steps_are_given": "Each functional's list is the reaction energy and the barrier (electronic, in eV), and log10 of the rate constant per second at 200, 300 and 400 °C. All are for the bare face, and count from reactants that lie apart, so crowding changes them. A rate is the constant times each reactant's coverage, and a landing's is for one site at its dose's pressure. The bonds and the prefactor are rev-vdW-DF2's, and the prefactor goes with the electronic barrier at 300 °C. The lists of fastest steps rank only scissions, chosen transfers and desorption, and not additions or most other reverse steps, which may be faster.", "cycle": {"simulation": "rev-vdW-DF2's at 400 °C", "outcome": "no growth of RuAl, with solid C favoured", "route": "A closed route for one unit of film, which doesn't run at any useful rate. It's pieced together from the commonest steps in any of that simulation's cycles, with a preference for taking up a co-reactant and for ordinary by-products.", "net": {"reaction": "Ru(tmm)(CO)3(g) + Al(CH3)3(g) → RuAl(s) + 2 CH3CCH(g) + 3 CO(g) + 3/2 H2(g) + CH4(g)", "electronic energy, and free energy at 200, 300 and 400 °C with each gas at 1 bar, in eV": {"rev-vdW-DF2": [4.38, 0.36, -0.37, -1.09], "r²SCAN+rVV10": [4.71, 0.69, -0.04, -0.77], "optB88-vdW": [4.37, 0.35, -0.38, -1.1], "RPBE": [3.92, -0.1, -0.84, -1.56]}, "agreement": "The functionals agree on the sign at 300 °C, where they differ by up to 0.80 eV, or 196% of its mean size.", "by_other_methods": {"about": "Enthalpy at 298 K, partly from measurement. The gases and the solid's free atoms are in each method, in Gaussians, with rev-vdW-DF2's vibrations. The atoms condense by their elements' measured enthalpies of sublimation (CRC Handbook, 2000), and a compound forms from its elements in rev-vdW-DF2. It has no spin–orbit coupling, whose lowering of a heavy atom would put deposition further downhill. No rate or simulation uses it. Against the tabulated enthalpies of 12 reductions of gaseous halides and oxides by H₂, the mean absolute error was 0.46 eV (20% of the mean size) in ωB97M-V, 0.55 (23%) in ωB97M(2) and 0.35 (15%) in CCSD(T). So ωB97M-V missed our pass mark (0.5 eV and 15%). On the 26 reactions by which the slabs' methods were checked, the mean absolute error was 0.72 eV (21% of the mean size) in ωB97M-V, 0.85 (25%) in ωB97M(2) and 0.32 (9.4%) in CCSD(T). On the 3 that burn ligands, the mean absolute error was 1.68 eV (2.7% of the mean size) in ωB97M-V, 1.68 (2.7%) in ωB97M(2) and 0.32 (2.1%) in CCSD(T) (on the 1 that gave a value). No scored case had Rh or Ir.", "enthalpy_at_25_°C_eV": {"CCSD(T)": 3.06, "ωB97M-V": 2.75, "ωB97M(2)": 3.57}}}, "doses": [{"dose": "Ru(tmm)(CO)3", "sum": "Ru(tmm)(CO)3(g) + Al(CH3)* → Ru(s) + Al(CH3)2* + CCC* + 3 CO(g) + 3/2 H2(g)", "steps": [{"step": "Ru(tmm)(CO)3(g) → Ru(tmm)(CO)3*", "rev-vdW-DF2": [-3.09, 0.0, 3.7, 3.7, 3.6], "r²SCAN+rVV10": [-3.51, 0.0, 3.7, 3.7, 3.6], "optB88-vdW": [-2.9, 0.0, 3.7, 3.7, 3.6], "RPBE": [-0.92, 0.0, 3.7, 3.7, 3.6]}, {"step": "Ru(tmm)(CO)3* → Ru(tmm)(CO)2* + CO*", "rev-vdW-DF2": [-1.35, 0.0, 13.0, 13.1, 13.1], "r²SCAN+rVV10": [-1.64, 0.0, 13.0, 13.1, 13.1], "optB88-vdW": [-1.25, 0.0, 13.0, 13.1, 13.1], "RPBE": [-1.25, 0.0, 13.0, 13.1, 13.1], "bonds_at_the_saddle": "Ru–C 3.14 Å", "log10_prefactor": 13.1}, {"step": "Ru(tmm)(CO)2* → Ru(tmm)(CO)* + CO*", "rev-vdW-DF2": [-0.28, 0.25, 10.3, 10.8, 11.1], "r²SCAN+rVV10": [-0.11, 9.9, 10.5, 10.8], "optB88-vdW": [-0.38, 0.22, 10.6, 11.0, 11.3], "RPBE": [-0.66, 0.23, 10.5, 11.0, 11.3], "bonds_at_the_saddle": "Ru–C 2.42 Å", "log10_prefactor": 13.0}, {"step": "Ru(tmm)(CO)* → Ru(tmm)* + CO*", "rev-vdW-DF2": [-0.2, 0.25, 9.9, 10.4, 10.7], "r²SCAN+rVV10": [-0.19, 0.21, 10.4, 10.8, 11.0], "optB88-vdW": [-0.2, 0.26, 9.9, 10.3, 10.7], "RPBE": [-0.26, 0.27, 9.7, 10.2, 10.6], "bonds_at_the_saddle": "Ru–C 2.86 Å", "log10_prefactor": 12.6}, {"step": "Ru(tmm)* → Ru(CH2C(CH)CH2)* + H*", "rev-vdW-DF2": [-0.18, 0.28, 11.2, 11.6, 11.8], "r²SCAN+rVV10": [-0.26, 11.1, 11.5, 11.7], "optB88-vdW": [-0.13, 0.33, 10.6, 11.1, 11.4], "RPBE": [-0.13, 0.32, 10.7, 11.2, 11.5], "bonds_at_the_saddle": "C–H 1.62 Å", "log10_prefactor": 14.0}, {"step": "Ru(CH2C(CH)CH2)* → Ru* + CH2C(CH)CH2*", "rev-vdW-DF2": [0.56, 1.03, 1.8, 3.7, 5.1], "r²SCAN+rVV10": [0.56, 1.11, 1.0, 3.1, 4.5], "optB88-vdW": [0.56, 1.02, 1.9, 3.8, 5.2], "RPBE": [0.63, 1.09, 1.1, 3.2, 4.6], "bonds_at_the_saddle": "Ru–C 3.01 Å", "log10_prefactor": 12.8}, {"step": "CH2C(CH)CH2* → CH2C(C)CH2* + H*", "rev-vdW-DF2": [-0.03, 0.58, 7.7, 8.6, 9.3], "r²SCAN+rVV10": [-0.12, 0.63, 7.2, 8.2, 9.0], "optB88-vdW": [0.02, 0.63, 7.2, 8.2, 9.0], "RPBE": [0.0, 0.66, 6.8, 7.9, 8.7], "bonds_at_the_saddle": "C–H 1.61 Å", "log10_prefactor": 13.8}, {"step": "CH2C(C)CH2* → CH2C(C)CH* + H*", "rev-vdW-DF2": [-0.04, 0.67, 7.3, 8.3, 9.0], "r²SCAN+rVV10": [-0.18, 0.65, 7.5, 8.4, 9.1], "optB88-vdW": [0.03, 0.74, 6.4, 7.6, 8.4], "RPBE": [0.02, 0.75, 6.4, 7.5, 8.4], "bonds_at_the_saddle": "C–H 1.60 Å", "log10_prefactor": 14.1}, {"step": "CH2C(C)CH* → CH2CC* + CH*", "rev-vdW-DF2": [-0.52, 0.44, 9.0, 9.8, 10.3], "r²SCAN+rVV10": [-0.57, 0.44, 9.1, 9.8, 10.4], "optB88-vdW": [-0.52, 0.44, 9.0, 9.8, 10.3], "RPBE": [-0.52, 0.48, 8.6, 9.5, 10.1], "bonds_at_the_saddle": "C–C 2.02 Å", "log10_prefactor": 13.7}, {"step": "CH2CC* → CHCC* + H*", "rev-vdW-DF2": [-0.17, 0.47, 9.0, 9.7, 10.1], "r²SCAN+rVV10": [-0.34, 0.41, 9.6, 10.2, 10.6], "optB88-vdW": [-0.1, 0.55, 8.1, 8.9, 9.5], "RPBE": [-0.06, 0.56, 8.0, 8.9, 9.4], "bonds_at_the_saddle": "C–H 1.52 Å", "log10_prefactor": 13.8}, {"step": "CHCC* → CCC* + H*", "rev-vdW-DF2": [0.17, 0.91, 4.9, 6.4, 7.4], "r²SCAN+rVV10": [0.06, 0.89, 5.1, 6.6, 7.6], "optB88-vdW": [0.23, 0.98, 4.1, 5.7, 6.9], "RPBE": [0.24, 0.98, 4.1, 5.8, 6.9], "bonds_at_the_saddle": "C–H 1.55 Å", "log10_prefactor": 14.4}, {"step": "CO* → CO(g)", "times": "3", "rev-vdW-DF2": [2.26, 2.26, -7.7, -3.7, -0.9], "r²SCAN+rVV10": [2.42, 2.42, -9.4, -5.1, -2.1], "optB88-vdW": [2.2, 2.2, -7.1, -3.2, -0.5], "RPBE": [1.9, 1.9, -3.9, -0.5, 1.8], "log10_prefactor": 16.2}, {"step": "CH* + H* → CH2*", "rev-vdW-DF2": [0.67, 0.87, 3.7, 5.4, 6.5], "r²SCAN+rVV10": [0.82, 0.99, 2.4, 4.3, 5.6], "optB88-vdW": [0.6, 0.87, 3.8, 5.4, 6.6], "RPBE": [0.61, 0.85, 3.9, 5.6, 6.7], "bonds_at_the_saddle": "C–H 1.40 Å", "log10_prefactor": 13.1}, {"step": "CH2* + H* → CH3*", "rev-vdW-DF2": [0.27, 0.57, 6.8, 8.0, 8.7], "r²SCAN+rVV10": [0.37, 0.68, 5.6, 7.0, 7.9], "optB88-vdW": [0.24, 0.57, 6.8, 8.0, 8.7], "RPBE": [0.24, 0.55, 7.0, 8.1, 8.9], "bonds_at_the_saddle": "C–H 1.59 Å", "log10_prefactor": 13.0}, {"step": "Al(CH3)* + CH3* → Al(CH3)2*", "note": "Its lowest proposed path had no saddle. Any further barrier is the height of a pose on that path over the lowest one.", "rev-vdW-DF2": [0.22, 0.22, 9.7, 10.2, 10.6], "r²SCAN+rVV10": [0.26, 0.27, 9.3, 9.9, 10.3], "optB88-vdW": [0.15, 0.15, 10.5, 10.9, 11.1], "RPBE": [0.13, 0.13, 10.7, 11.0, 11.2], "log10_prefactor": 12.2}, {"step": "2 H* → H2*", "times": "3/2", "rev-vdW-DF2": [0.52, 0.54, 7.8, 8.9, 9.7], "r²SCAN+rVV10": [0.66, 0.67, 6.3, 7.7, 8.7], "optB88-vdW": [0.5, 0.53, 8.0, 9.1, 9.9], "RPBE": [0.49, 0.51, 8.1, 9.2, 10.0], "bonds_at_the_saddle": "H–H 1.18 Å", "log10_prefactor": 13.7}, {"step": "H2* → H2(g)", "times": "3/2", "rev-vdW-DF2": [0.78, 0.78, 6.4, 7.8, 8.7], "r²SCAN+rVV10": [0.94, 0.94, 4.7, 6.4, 7.5], "optB88-vdW": [0.69, 0.69, 7.4, 8.6, 9.4], "RPBE": [0.56, 0.56, 8.7, 9.7, 10.4], "log10_prefactor": 14.7}, {"step": "Ru* → Ru(s)", "reaction_energy_eV": {"rev-vdW-DF2": -1.53, "r²SCAN+rVV10": -1.58, "optB88-vdW": -1.46, "RPBE": -1.42}}]}, {"dose": "Al(CH3)3", "sum": "Ru(s) + Al(CH3)3(g) + Al(CH3)2* + CCC* → RuAl(s) + Al(CH3)* + 2 CH3CCH(g) + CH4(g)", "steps": [{"step": "Al(CH3)3(g) → Al(CH3)3*", "rev-vdW-DF2": [-1.85, 0.0, 5.0, 4.9, 4.9], "r²SCAN+rVV10": [-2.16, 0.0, 5.0, 4.9, 4.9], "optB88-vdW": [-1.77, 0.0, 5.0, 4.9, 4.9], "RPBE": [-0.73, 0.0, 5.0, 4.9, 4.8]}, {"step": "Al(CH3)3* → Al(CH3)2* + CH3*", "note": "In DFT further bonds parted beyond its top.", "rev-vdW-DF2": [-0.37, 0.09, 11.5, 11.6, 11.7], "r²SCAN+rVV10": [-0.41, 0.11, 11.2, 11.4, 11.5], "optB88-vdW": [-0.26, 0.11, 11.2, 11.4, 11.5], "RPBE": [-0.27, 0.11, 11.2, 11.4, 11.5], "bonds_at_the_saddle": "Al–C 2.38 Å", "log10_prefactor": 12.4}, {"step": "Al(CH3)2* → Al(CH3)* + CH3*", "times": "2", "note": "Its lowest proposed path had no saddle. Any further barrier is the height of a pose on that path over the lowest one.", "rev-vdW-DF2": [-0.22, 0.0, 12.2, 12.2, 12.2], "r²SCAN+rVV10": [-0.26, 0.0, 12.2, 12.2, 12.2], "optB88-vdW": [-0.15, 0.0, 12.2, 12.2, 12.2], "RPBE": [-0.13, 0.0, 12.2, 12.2, 12.2], "log10_prefactor": 12.2}, {"step": "CH3* → CH2* + H*", "times": "3", "rev-vdW-DF2": [-0.27, 0.3, 10.8, 11.2, 11.5], "r²SCAN+rVV10": [-0.37, 0.31, 10.6, 11.1, 11.4], "optB88-vdW": [-0.24, 0.33, 10.4, 10.9, 11.2], "RPBE": [-0.24, 0.32, 10.6, 11.1, 11.4], "bonds_at_the_saddle": "C–H 1.59 Å", "log10_prefactor": 13.8}, {"step": "CH2* → CH* + H*", "times": "3", "rev-vdW-DF2": [-0.67, 0.2, 11.9, 12.1, 12.3], "r²SCAN+rVV10": [-0.82, 0.18, 12.1, 12.3, 12.4], "optB88-vdW": [-0.6, 0.26, 11.2, 11.5, 11.8], "RPBE": [-0.61, 0.24, 11.5, 11.7, 12.0], "bonds_at_the_saddle": "C–H 1.40 Å", "log10_prefactor": 13.9}, {"step": "CH* → C* + H*", "times": "3", "rev-vdW-DF2": [-0.02, 0.95, 4.3, 5.9, 7.0], "r²SCAN+rVV10": [-0.11, 0.96, 4.2, 5.8, 6.9], "optB88-vdW": [0.02, 1.0, 3.8, 5.5, 6.6], "RPBE": [0.03, 1.01, 3.7, 5.4, 6.6], "bonds_at_the_saddle": "C–H 1.61 Å", "log10_prefactor": 14.3}, {"step": "Al(CH3)* + H* → Al* + CH4*", "rev-vdW-DF2": [0.52, 1.7, -5.3, -2.1, 0.1], "r²SCAN+rVV10": [0.7, 1.89, -7.4, -3.8, -1.4], "optB88-vdW": [0.47, 1.75, -5.9, -2.6, -0.3], "RPBE": [0.62, 1.94, -7.9, -4.3, -1.8], "bonds_at_the_saddle": "Al–C 2.71 Å, C–H 1.50 Å", "log10_prefactor": 12.8}, {"step": "CH4* → CH4(g)", "rev-vdW-DF2": [0.2, 0.2, 11.3, 11.5, 11.6], "r²SCAN+rVV10": [0.25, 0.25, 10.7, 11.0, 11.2], "optB88-vdW": [0.22, 0.22, 11.0, 11.3, 11.4], "RPBE": [-0.13, 0.0, 13.0, 13.1, 13.1], "log10_prefactor": 13.2}, {"step": "Ru(s) + Al* → RuAl(s)", "reaction_energy_eV": {"rev-vdW-DF2": -0.38, "r²SCAN+rVV10": -0.54, "optB88-vdW": -0.37, "RPBE": -0.63}}, {"step": "2 C* → C2*", "rev-vdW-DF2": [0.73, 1.85, -7.6, -4.2, -1.8], "r²SCAN+rVV10": [0.88, 2.01, -9.4, -5.6, -3.0], "optB88-vdW": [0.63, 1.83, -7.5, -4.1, -1.7], "RPBE": [0.8, 2.12, -10.5, -6.5, -3.8], "bonds_at_the_saddle": "C–C 1.94 Å", "log10_prefactor": 12.0}, {"step": "C2* + C* → CCC*", "rev-vdW-DF2": [0.3, 1.3, -0.9, 1.5, 3.2], "r²SCAN+rVV10": [0.37, 1.39, -1.9, 0.7, 2.5], "optB88-vdW": [0.32, 1.32, -1.2, 1.3, 3.0], "RPBE": [0.2, 1.22, -0.1, 2.1, 3.7], "bonds_at_the_saddle": "C–C 1.98 Å", "log10_prefactor": 12.9}, {"step": "CCC* + H* → CHCC*", "times": "2", "rev-vdW-DF2": [-0.17, 0.74, 5.5, 6.9, 7.9], "r²SCAN+rVV10": [-0.06, 0.83, 4.5, 6.1, 7.2], "optB88-vdW": [-0.23, 0.75, 5.4, 6.8, 7.8], "RPBE": [-0.24, 0.74, 5.5, 6.9, 7.9], "bonds_at_the_saddle": "C–H 1.55 Å", "log10_prefactor": 13.4}, {"step": "CHCC* + H* → CH2CC*", "times": "2", "rev-vdW-DF2": [0.17, 0.64, 6.0, 7.3, 8.1], "r²SCAN+rVV10": [0.34, 0.75, 4.9, 6.3, 7.3], "optB88-vdW": [0.1, 0.65, 5.9, 7.2, 8.1], "RPBE": [0.06, 0.63, 6.2, 7.4, 8.3], "bonds_at_the_saddle": "C–H 1.52 Å", "log10_prefactor": 12.9}, {"step": "CH2CC* + H* → CH3CC*", "times": "2", "rev-vdW-DF2": [-0.13, 0.63, 6.2, 7.5, 8.3], "r²SCAN+rVV10": [-0.04, 0.66, 6.0, 7.2, 8.1], "optB88-vdW": [-0.2, 0.65, 6.0, 7.3, 8.2], "RPBE": [-0.21, 0.61, 6.5, 7.7, 8.5], "bonds_at_the_saddle": "C–H 1.61 Å", "log10_prefactor": 13.0}, {"step": "CH3CC* + H* → CH3CCH*", "times": "2", "rev-vdW-DF2": [-0.25, 0.81, 5.9, 7.4, 8.5], "r²SCAN+rVV10": [-0.18, 0.96, 4.3, 6.1, 7.4], "optB88-vdW": [-0.28, 0.82, 5.8, 7.3, 8.4], "RPBE": [-0.3, 0.61, 8.1, 9.2, 10.0], "bonds_at_the_saddle": "C–H 1.48 Å", "log10_prefactor": 14.5}, {"step": "CH3CCH* → CH3CCH(g)", "times": "2", "rev-vdW-DF2": [3.05, 3.05, -14.2, -8.7, -4.8], "r²SCAN+rVV10": [3.35, 3.35, -17.5, -11.4, -7.1], "optB88-vdW": [2.9, 2.9, -12.7, -7.4, -3.7], "RPBE": [2.11, 2.11, -4.2, -0.4, 2.2], "log10_prefactor": 18.1}]}]}, "competing_reactions": {"fastest_steps_of_each_reactant_and_ligand": {"Ru(tmm)(CO)3*": [{"step": "Ru(tmm)(CO)3* → Ru(tmm)(CO)2* + CO*", "values": "as above"}, {"step": "Ru(tmm)(CO)3* → Ru(CO)3* + tmm*", "note": "Its top is the highest of several saddles.", "rev-vdW-DF2": [-1.09, 0.22, 11.1, 11.4, 11.6], "r²SCAN+rVV10": [-1.37, 0.12, 12.3, 12.3, 12.4], "optB88-vdW": [-0.96, 0.28, 10.6, 10.9, 11.2], "RPBE": [-0.86, 0.34, 9.8, 10.3, 10.7], "bonds_at_the_saddle": "Ru–C 2.21 Å", "log10_prefactor": 13.4}, {"step": "Ru(tmm)(CO)3* → Ru(CH2C(CH)CH2)(CO)3* + H*", "rev-vdW-DF2": [-1.48, 10.9, 11.3, 11.5], "r²SCAN+rVV10": [-1.9, 0.23, 11.6, 11.8, 12.0], "optB88-vdW": [-1.26, 0.4, 9.8, 10.3, 10.7], "RPBE": [-0.95, 0.43, 9.4, 10.0, 10.4], "bonds_at_the_saddle": "C–H 1.58 Å", "log10_prefactor": 13.8}, {"step": "Ru(tmm)(CO)3* → Ru(tmm)(CO)3(g)", "rev-vdW-DF2": [3.09, 3.09, -13.8, -8.1, -4.1], "r²SCAN+rVV10": [3.51, 3.51, -18.2, -11.7, -7.2], "optB88-vdW": [2.9, 2.9, -11.7, -6.3, -2.6], "RPBE": [0.92, 0.92, 9.4, 11.1, 12.2], "log10_prefactor": 19.2}], "Al(CH3)3*": [{"step": "Al(CH3)3* → Al(CH3)2* + CH3*", "values": "as above"}, {"step": "Al(CH3)3* → Al(CH3)3(g)", "rev-vdW-DF2": [1.85, 1.85, -0.7, 2.6, 4.9], "r²SCAN+rVV10": [2.16, 2.16, -4.0, -0.2, 2.5], "optB88-vdW": [1.77, 1.77, 0.2, 3.3, 5.5], "RPBE": [0.73, 0.73, 11.3, 12.5, 13.1], "log10_prefactor": 18.9}], "tmm*": [{"step": "tmm* → CH2C(CH)CH2* + H*", "rev-vdW-DF2": [0.0, 0.51, 9.1, 9.7, 10.2], "r²SCAN+rVV10": [-0.18, 0.42, 10.1, 10.6, 10.9], "optB88-vdW": [0.09, 0.61, 8.0, 8.9, 9.5], "RPBE": [0.11, 0.62, 7.9, 8.8, 9.4], "bonds_at_the_saddle": "C–H 1.59 Å", "log10_prefactor": 14.2}], "CO*": [{"step": "CO* → C* + O*", "rev-vdW-DF2": [-0.01, 1.72, -5.9, -2.8, -0.6], "r²SCAN+rVV10": [-0.24, 1.76, -6.2, -3.1, -0.8], "optB88-vdW": [0.01, 1.74, -6.1, -3.0, -0.8], "RPBE": [0.45, 2.13, -10.2, -6.3, -3.6], "bonds_at_the_saddle": "C–O 1.71 Å", "log10_prefactor": 12.4}, {"step": "CO* → CO(g)", "values": "as above"}], "CH3*": [{"step": "CH3* → CH2* + H*", "values": "as above"}, {"step": "CH3* → CH3(g)", "rev-vdW-DF2": [2.2, 2.2, -6.2, -2.2, 0.5], "r²SCAN+rVV10": [2.17, 2.17, -5.8, -1.9, 0.8], "optB88-vdW": [2.08, 2.08, -4.8, -1.1, 1.5], "RPBE": [1.58, 1.58, 0.4, 3.2, 5.2], "log10_prefactor": 17.1}]}, "the_precursor_alone": {"about": "One dose and purge of the precursor on the clean face at 400 °C, in rev-vdW-DF2's simulation.", "gases_given_off_less_taken_up_per_nm2": {"CO(g)": 12, "H2(g)": 12, "Ru(tmm)(CO)3(g)": -4.0}, "left_on_each_nm2": {"CCC*": 5.3, "Al*": 0.15}, "one_of_its_routes": "Ru(tmm)(CO)3(g) → Ru(s) + 4/3 CCC* + 3 CO(g) + 3 H2(g)", "steps": [{"step": "Ru(tmm)(CO)3(g) → Ru(tmm)(CO)3*", "values": "as above"}, {"step": "Ru(tmm)(CO)3* → Ru(tmm)(CO)2* + CO*", "values": "as above"}, {"step": "Ru(tmm)(CO)2* → Ru(tmm)(CO)* + CO*", "values": "as above"}, {"step": "Ru(tmm)(CO)* → Ru(tmm)* + CO*", "values": "as above"}, {"step": "Ru(tmm)* → Ru(CH2C(CH)CH2)* + H*", "values": "as above"}, {"step": "Ru(CH2C(CH)CH2)* → Ru* + CH2C(CH)CH2*", "values": "as above"}, {"step": "CH2C(CH)CH2* → CH2C(C)CH2* + H*", "values": "as above"}, {"step": "CH2C(C)CH2* → CH2C(C)CH* + H*", "values": "as above"}, {"step": "CH2C(C)CH* → CH2CC* + CH*", "values": "as above"}, {"step": "CH2CC* → CHCC* + H*", "values": "as above"}, {"step": "CHCC* → CCC* + H*", "values": "as above"}, {"step": "CO* → CO(g)", "times": "3", "values": "as above"}, {"step": "CH* → C* + H*", "times": "1/3", "values": "as above"}, {"step": "2 CH* → C2H2*", "times": "1/3", "rev-vdW-DF2": [0.08, 1.38, -2.6, 0.0, 1.8], "r²SCAN+rVV10": [0.22, 1.51, -4.0, -1.2, 0.8], "optB88-vdW": [0.03, 1.34, -2.1, 0.4, 2.2], "RPBE": [0.1, 1.41, -2.9, -0.3, 1.6], "bonds_at_the_saddle": "C–C 2.08 Å", "log10_prefactor": 12.1}, {"step": "C2H2* → CHC* + H*", "times": "1/3", "rev-vdW-DF2": [0.31, 1.27, 2.0, 4.1, 5.7], "r²SCAN+rVV10": [0.24, 1.32, 1.4, 3.6, 5.2], "optB88-vdW": [0.33, 1.31, 1.5, 3.7, 5.3], "RPBE": [0.37, 1.26, 2.1, 4.2, 5.7], "bonds_at_the_saddle": "C–H 1.53 Å", "log10_prefactor": 15.3}, {"step": "CHC* → C2* + H*", "times": "1/3", "rev-vdW-DF2": [0.3, 1.2, 2.0, 4.0, 5.5], "r²SCAN+rVV10": [0.21, 1.2, 2.0, 4.0, 5.5], "optB88-vdW": [0.31, 1.24, 1.6, 3.7, 5.2], "RPBE": [0.38, 1.21, 2.0, 4.0, 5.5], "bonds_at_the_saddle": "C–H 1.50 Å", "log10_prefactor": 14.6}, {"step": "C2* + C* → CCC*", "times": "1/3", "values": "as above"}, {"step": "2 H* → H2*, with no saddle by assumption", "times": "3", "note": "Many starts of H2* fell apart as they relaxed on the learned potential PET-MAD, so the simulation lets it split and rejoin with no saddle, beside any path that has one. DFT didn't test that.", "reaction_energy_eV": {"rev-vdW-DF2": 0.52, "r²SCAN+rVV10": 0.66, "optB88-vdW": 0.5, "RPBE": 0.49}}, {"step": "H2* → H2(g)", "times": "3", "values": "as above"}, {"step": "Ru* → Ru(s)", "values": "as above"}]}, "by_thermodynamics": {"about": "Each reactant's most favourable overall reaction by itself or with the film, whatever its rate, among the calculated solids and this network's gases, by rev-vdW-DF2's free energy at 300 °C.", "Ru(tmm)(CO)3": {"reaction": "2 RuAl(s) + Ru(tmm)(CO)3(g) → Al2O3(s) + 3 Ru(s) + 11/2 C(s) + 3/2 CH4(g)", "electronic energy, and free energy at 200, 300 and 400 °C with each gas at 1 bar, in eV": {"rev-vdW-DF2": [-11.11, -10.55, -10.43, -10.3], "r²SCAN+rVV10": [-11.76, -11.2, -11.08, -10.95], "optB88-vdW": [-11.56, -11.0, -10.88, -10.75], "RPBE": [-7.97, -7.41, -7.29, -7.16]}, "agreement": "The functionals agree on the sign at 300 °C, where they differ by up to 3.79 eV, or 38% of its mean size."}, "Al(CH3)3": {"reaction": "2 RuAl(s) + Al(CH3)3(g) → Ru2Al3(s) + 3/4 C(s) + 9/4 CH4(g)", "electronic energy, and free energy at 200, 300 and 400 °C with each gas at 1 bar, in eV": {"rev-vdW-DF2": [-2.11, -2.4, -2.47, -2.52], "r²SCAN+rVV10": [-2.29, -2.58, -2.64, -2.7], "optB88-vdW": [-1.95, -2.24, -2.3, -2.36], "RPBE": [-1.98, -2.27, -2.34, -2.4]}, "agreement": "The functionals agree on the sign at 300 °C, where they differ by up to 0.34 eV, or 14% of its mean size."}}, "decomposition_in_the_gas": {"method": "Single points in Gaussian bases in our DFT code, on PBE0-D3(BJ) structures, for the single steps that a search with the learned potential OrbMol-v2 found likeliest. Saddles have transition-state theory's rates, and bonds that break without one a ceiling, from rejoining at every collision. The rates are for 10 Pa of the vapour in 100 Pa of N2, and are forward ones alone, so less is lost where the products rejoin. Surfaces, chains and routes of several steps aren't counted, and can be far faster. Against 5 measured rates of silanes' and aluminium alkyls' eliminations at high pressure, the rates were off by a mean factor of 18.1 in ωB97M-V, 19.8 in PBE0-D3(BJ) and 86.0 in r²SCAN-D4. As free-energy barriers, in ωB97M-V, 8 differences between them of over 0.2 eV (0.68 on average) were 29% off, and 100% had the right sign. So ωB97M-V missed our pass mark (tenfold, with differences under 50% off and 85% right in sign). No transition metal's rate was checked, nor the slowing at low pressure. These rates aren't in the simulation.", "Ru(tmm)(CO)3": {"fastest_at_400_°C": "Ru(tmm)(CO)3 → Ru(tmm)(CO)2 + CO", "log10 of a ceiling on the calculated channels' forward rate per second at 200, 300 and 400 °C": {"ωB97M-V": [-0.9, 2.5, 4.6], "PBE0-D3(BJ)": [-3.2, 0.6, 3.2], "r²SCAN-D4": [-3.7, 0.2, 2.9], "ωB97M(2)": [-2.6, 1.1, 3.6], "CCSD(T)": [-1.5, 2.0, 4.3]}}, "Al(CH3)3": {"fastest_at_400_°C": "Al(CH3)3 → Al(CH3)2 + CH3", "log10 of a ceiling on the calculated channels' forward rate per second at 200, 300 and 400 °C": {"ωB97M-V": [-21.6, -14.8, -9.9], "PBE0-D3(BJ)": [-18.9, -12.6, -8.1], "r²SCAN-D4": [-17.6, -11.4, -7.1], "ωB97M(2)": [-21.1, -14.3, -9.6], "CCSD(T)": [-20.3, -13.7, -9.0]}}}}, "simulated_growth": {"about": "Simulated every 25 °C. Growth is the metal's atoms a nm² in the last cycle, and counts from 0.15. It's unlimited, as in chemical vapour deposition, if it's over 30 or if a dose of the precursor by itself still deposits over a quarter as much after 200 to 1,900 s of it, on the shared steps, which lack any traps or routes that this cycle's add. That deposit may then still be changing, by tenfold or more. What one reactant deposits otherwise is named at about that share, and etching is a net loss of the metal. Such rates assume an endless supply of gas. Self-limited growth needn't be saturated, since the cycle may clear the residues that stop a reactant by itself. A window is where growth is self-limited, the metal's share of the deposit is within 9 at.% of the film's, the precursor doesn't go on depositing with its residues, and no foreign solid is named. One is named only if it's favoured at the end of every dose (in unlimited growth, of the precursor's), among the elements and the incomplete set of compounds, nearly all binary, that were calculated. The face also has to hold over one atom a nm² of each of its foreign elements, even if only in whole ligands, so a solid may be favoured within a window too. Of several, the one that gains most for each of its atoms is named, though another may be more stable. All four functionals put every checked deposition from a halide, a carbonyl or RuO4 too far uphill, by about half of its enthalpy's mean size, so a lack of growth, or etching, may be false even where they agree.", "doubt": "The precursor's carbon has no sink in the model's main runs, so any that stays shuts the face, and limits the growth by assumption. A lack of deposition by the precursor alone, or a window's upper end, is therefore no sign that it's stable. In the other limit, if its carbon can also become graphite with no barrier, which may be too easy, the precursor alone first goes on depositing at 150 °C in rev-vdW-DF2. Only bare C atoms and chains become graphite, so any other fragments can jam the face, and delay that by over 100 K.", "rev-vdW-DF2": {"outcomes": {"50 to 650 °C": "no growth of RuAl, with solid C favoured"}, "°C": [100, 150, 200, 250, 300, 350, 400], "Ru in a cycle": [0, 0, 0, 0, 0, 0, 0], "Al in a cycle": [0.016, 0, 0, 0, 0, 0, 0], "Ru from the precursor alone, with no sink for its carbon": [0.011, 0, 0, 0, 0, 0, 0], "Ru from the precursor alone, if its residues can form solids, and its carbon graphite, with no barrier": [0.015, 0.33, 9.9, 170, 1400, 7600, 36000], "still_changing_in_the_last_cycle": "100 °C", "C left in broken ligands by its first dose": [6.3, 6.4, 16, 16, 16, 16, 16], "at_400_°C_where_the_cycles_give_no_growth": {"left_on_each_nm2": {"CCC*": 5.4, "Al(CH3)2*": 2.7, "Al(CH3)*": 1.5, "Al*": 0.15}}}, "r²SCAN+rVV10": {"outcomes": {"50 to 650 °C": "no growth of RuAl, with solid C favoured"}, "°C": [100, 150, 200, 250, 300, 350, 400], "Ru in a cycle": [0, 0, 0, 0, 0, 0, 0], "Al in a cycle": [0, 0, 0, 0, 0, 0, 0], "Ru from the precursor alone, with no sink for its carbon": [0, 0.015, 0, 0, 0, 0, 0], "Ru from the precursor alone, if its residues can form solids, and its carbon graphite, with no barrier": [0.018, 0.19, 2.1, 41, 550, 4300, 19000], "C left in broken ligands by its first dose": [6.8, 6.5, 9.1, 16, 16, 16, 16], "at_400_°C_where_the_cycles_give_no_growth": {"left_on_each_nm2": {"CCC*": 5.4, "Al(CH3)2*": 2.1, "Al(CH3)*": 0.084}}}, "optB88-vdW": {"outcomes": {"50 to 650 °C": "no growth of RuAl, with solid C favoured"}, "°C": [100, 150, 200, 250, 300, 350, 400], "Ru in a cycle": [0, 0, 0, 0, 0, 0, 0], "Al in a cycle": [0.013, 0, 0, 0, 0, 0, 0], "Ru from the precursor alone, with no sink for its carbon": [0, 0, 0, 0, 0, 0, 0], "Ru from the precursor alone, if its residues can form solids, and its carbon graphite, with no barrier": [0.0054, 0.37, 11, 150, 1400, 10000, 40000], "still_changing_in_the_last_cycle": "100 °C", "C left in broken ligands by its first dose": [5.4, 6.8, 16, 16, 16, 16, 16], "at_400_°C_where_the_cycles_give_no_growth": {"left_on_each_nm2": {"CCC*": 5.3, "Al(CH3)2*": 1.8, "Al(CH3)*": 1.6, "Al*": 0.14}}}, "RPBE": {"outcomes": {"50 to 650 °C": "no growth of RuAl, with solid C favoured"}, "°C": [100, 150, 200, 250, 300, 350, 400], "Ru in a cycle": [0, 0, 0, 0, 0, 0, 0], "Al in a cycle": [0, 0, 0, 0, 0, 0, 0], "Ru from the precursor alone, with no sink for its carbon": [0.017, 0, 0, 0, 0.0062, 0.0097, 0], "Ru from the precursor alone, if its residues can form solids, and its carbon graphite, with no barrier": [0.021, 0.26, 1.2, 7.1, 44, 220, 910], "C left in broken ligands by its first dose": [5.1, 5.4, 6.4, 8.5, 6.3, 4.8, 4.5], "at_400_°C_where_the_cycles_give_no_growth": {"left_on_each_nm2": {"Al(CH3)*": 5.9, "CCC*": 5.3}, "most_limiting_step": "None was confirmed. Making Al(CH3)* → Al* + CH3* ten times faster both ways raises the growth a few cycles later from 6.7e-06 to 4.6e-05, the most of 1 tried that pile up no residue, but that gain fades. Over the last 20 of 200 more cycles the mean growth is 3.3e-06 with that haste, and 2.1e-06 without. No other step was followed so long."}}, "rev-vdW-DF2, if every adsorbate crowds every other": {"50 to 650 °C": "no growth of RuAl, with solid C favoured"}}, "one_simulated_cycle": {"about": "Cycle 100 of rev-vdW-DF2's simulation at 400 °C, on each nm². Only the largest amounts are given.", "doses": [{"dose": "Ru(tmm)(CO)3", "gases_given_off_less_taken_up": {}, "left_after_its_purge": {"CCC*": 5.4, "Al(CH3)2*": 2.7, "Al(CH3)*": 1.5, "Al*": 0.15}, "change_in_solids": {}}, {"dose": "Al(CH3)3", "gases_given_off_less_taken_up": {}, "left_after_its_purge": {"CCC*": 5.4, "Al(CH3)2*": 2.7, "Al(CH3)*": 1.5, "Al*": 0.15}, "change_in_solids": {}}]}, "simulated_window_up_to_400_°C": {"rev-vdW-DF2": "none", "r²SCAN+rVV10": "none", "optB88-vdW": "none", "RPBE": "none", "agreement": "No functional has one.", "rev-vdW-DF2, if every adsorbate crowds every other": "none"}}